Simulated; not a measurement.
{"formula": "C12H16AgBF4N4O2", "space_group": "P-4", "property": "phonon spectrum", "method": {"name": "harmonic phonons by finite displacements in r²SCAN+rVV10", "program": "The DFT code for the forces and phonopy 4.13 for the interpolation, with our own scripts for the force constants and sums", "known_error": "In our tests of r²SCAN on insulators without moments, the highest optical frequency at Γ, without any longitudinal shift, was typically 1.3% from the measured one (91 crystals) and the entropy at 298 K 1.2% (62), with nine in ten within about 6 and 4%, but one soft polar mode was 30% too low."}, "notes": ["The force constants are from frozen waves at 6 distinct wavevectors, on a superlattice that is at least 10 Å across.", "The LO–TO splitting is from Born charges and ε∞ found by perturbation theory with r²SCAN.", "The sums over the modes are given whether or not the crystal survives to each temperature, and leave out anharmonicity and thermal expansion.", "An instability between the calculated wavevectors could be missed, as could a weak one to a uniform strain.", "The Debye temperature is that of a Debye spectrum with the same mean frequency, and can lie far from the usual one, which rests on the sound waves.", "The dispersion's lines are in the reciprocal axes of the conventional cell, and run from Γ up to the wave that doubles the primitive cell. A point with * is interpolated, which is least sure for the lowest branches, and can make a real mode imaginary. At ζ = 0 the longitudinal modes have their shift for that direction. Only the lowest and the highest modes are listed, and … stands for the rest.", "The remaining notes are on the crystal's structure and ground state.", "r²SCAN+rVV10 puts Cu's and Ag's filled d levels too high, so such a compound's gap is typically 0.6 to 1.1 eV too narrow, and can close."], "caution": "Some of these results are doubtful; see the notes after them.", "values": {"has_imaginary_modes": null, "highest_frequency_cm-1": 3101, "optical_frequencies_at_gamma_cm-1": [41, 41, 54, 54, 62, 73, 73, 73, 88, 92, 99, 99, 102, 107, 107, 114, 124, 124, 125, 142, 146, 146, 172, 186, 193, 193, 226, 227, 234, 234, 259, 266, 352, 353, 388, 388, 388, 391, 398, 398, 399, 402, 518, 521, 521, 605, 605, 609, 610, 771, 800, 802, 856, 856, 878, 881, 895, 895, 1012, 1012, 1031, 1040, 1054, 1055, 1055, 1064, 1068, 1075, 1077, 1089, 1089, 1117, 1117, 1227, 1233, 1233, 1236, 1267, 1267, 1271, 1275, 1335, 1339, 1339, 1341, 1383, 1383, 1416, 1424, 1424, 1430, 1433, 1434, 1486, 1486, 1505, 1508, 2327, 2327, 2327, 2330, 3008, 3008, 3013, 3014, 3044, 3044, 3044, 3045, 3059, 3059, 3064, 3064, 3100, 3100, 3100, 3100], "frequencies_at_zone_boundary_cm-1": {"X": [25, 31, 40, 41, 44, 45, 55, 64, 68, 74, 80, 83, 88, 90, 104, 104, 108, 113, 116, 123, 126, 128, 142, 144, 154, 164, 182, 195, 214, 216, 226, 229, 236, 263, 264, 352, 353, 388, 388, 389, 392, 397, 398, 400, 401, 518, 521, 522, 605, 606, 609, 609, 771, 801, 801, 856, 857, 878, 880, 895, 895, 1010, 1012, 1034, 1041, 1050, 1051, 1066, 1069, 1069, 1075, 1081, 1091, 1093, 1116, 1125, 1228, 1232, 1234, 1235, 1267, 1268, 1273, 1273, 1335, 1338, 1340, 1341, 1383, 1384, 1417, 1423, 1424, 1431, 1432, 1434, 1486, 1486, 1507, 1507, 2327, 2327, 2328, 2330, 3008, 3008, 3014, 3014, 3044, 3044, 3044, 3045, 3059, 3059, 3064, 3064, 3100, 3100, 3100, 3100], "M": [26, 26, 40, 46, 46, 47, 58, 64, 67, 67, 79, 85, 96, 98, 98, 101, 112, 114, 114, 123, 123, 129, 131, 151, 158, 164, 164, 214, 214, 219, 219, 224, 235, 265, 265, 352, 353, 388, 388, 391, 392, 397, 398, 398, 401, 518, 521, 521, 606, 608, 609, 609, 771, 800, 800, 856, 857, 878, 878, 894, 897, 1010, 1011, 1041, 1041, 1047, 1056, 1056, 1070, 1070, 1084, 1084, 1087, 1093, 1116, 1118, 1228, 1231, 1231, 1235, 1267, 1267, 1274, 1274, 1336, 1338, 1338, 1344, 1383, 1384, 1418, 1422, 1422, 1432, 1432, 1432, 1486, 1487, 1507, 1507, 2327, 2327, 2328, 2330, 3008, 3008, 3014, 3014, 3044, 3044, 3044, 3045, 3058, 3059, 3064, 3064, 3100, 3100, 3100, 3100], "A": [33, 36, 40, 40, 56, 56, 64, 70, 73, 73, 73, 88, 92, 92, 103, 108, 108, 109, 111, 119, 119, 123, 124, 158, 166, 166, 175, 190, 216, 219, 219, 230, 237, 262, 262, 352, 353, 385, 385, 391, 394, 397, 398, 398, 398, 519, 522, 522, 606, 606, 608, 608, 771, 800, 800, 856, 859, 880, 880, 894, 897, 1012, 1014, 1032, 1032, 1057, 1057, 1066, 1068, 1068, 1080, 1080, 1086, 1092, 1108, 1114, 1227, 1232, 1233, 1233, 1268, 1272, 1272, 1272, 1334, 1336, 1336, 1342, 1386, 1386, 1419, 1422, 1422, 1434, 1435, 1435, 1486, 1487, 1504, 1504, 2329, 2329, 2330, 2330, 3008, 3009, 3015, 3015, 3043, 3045, 3045, 3045, 3058, 3059, 3064, 3064, 3100, 3100, 3100, 3100], "R": [36, 39, 43, 44, 48, 52, 60, 64, 72, 76, 81, 89, 91, 96, 99, 107, 107, 112, 114, 118, 124, 124, 135, 140, 164, 168, 174, 192, 207, 216, 224, 234, 238, 261, 262, 351, 353, 386, 386, 389, 392, 398, 398, 398, 402, 519, 522, 522, 604, 606, 609, 609, 771, 800, 801, 857, 858, 880, 881, 895, 895, 1010, 1013, 1033, 1042, 1052, 1058, 1064, 1066, 1070, 1077, 1078, 1088, 1091, 1111, 1114, 1228, 1229, 1234, 1234, 1270, 1270, 1272, 1272, 1334, 1336, 1339, 1341, 1385, 1386, 1418, 1423, 1424, 1430, 1435, 1439, 1486, 1486, 1504, 1505, 2328, 2329, 2330, 2330, 3008, 3008, 3015, 3015, 3043, 3044, 3045, 3045, 3059, 3059, 3064, 3064, 3100, 3100, 3100, 3101], "Z": [37, 37, 44, 46, 46, 54, 54, 61, 67, 82, 83, 83, 96, 96, 102, 108, 110, 110, 117, 117, 121, 128, 138, 138, 156, 165, 184, 190, 190, 224, 227, 236, 236, 258, 264, 352, 353, 385, 386, 389, 389, 398, 398, 401, 403, 519, 522, 522, 604, 604, 609, 609, 771, 800, 802, 856, 856, 881, 881, 895, 895, 1009, 1009, 1039, 1045, 1053, 1053, 1063, 1065, 1066, 1074, 1087, 1087, 1087, 1114, 1114, 1229, 1229, 1230, 1237, 1270, 1270, 1271, 1274, 1334, 1338, 1338, 1340, 1385, 1385, 1416, 1424, 1424, 1431, 1433, 1441, 1486, 1486, 1503, 1506, 2328, 2328, 2330, 2331, 3008, 3008, 3014, 3015, 3044, 3044, 3044, 3045, 3059, 3059, 3064, 3065, 3100, 3100, 3100, 3101]}, "dispersion_cm-1": {"(ζ, 0, 0)": {"ζ = 0": [0, 0, 0, 41, 43, 54, 55, 62, 73, 73, 76, 88, 92, 99, 99, 102, 107, "…", 3065, 3100, 3100, 3100, 3100], "ζ = 1/4*": [17, 22, 30, 40, 42, 51, 54, 60, 70, 74, 81, 88, 89, 94, 100, "…", 3064, 3100, 3100, 3100, 3100], "ζ = 1/2": [25, 31, 40, 41, 44, 45, 55, 64, 68, 74, 80, 83, 88, 90, 104, "…", 3064, 3064, 3100, 3100, 3100, 3100]}, "(ζ, ζ, 0)": {"ζ = 0": [0, 0, 0, 41, 43, 54, 55, 62, 73, 73, 76, 88, 92, 99, 99, 102, 107, "…", 3065, 3100, 3100, 3100, 3100], "ζ = 1/4*": [20, 29, 34, 41, 42, 50, 54, 58, 70, 73, 82, 86, 90, 96, 99, "…", 3064, 3100, 3100, 3100, 3100], "ζ = 1/2": [26, 26, 40, 46, 46, 47, 58, 63, 67, 67, 79, 85, 97, 98, 98, 101, 112, 114, 114, 123, 123, "…", 3058, 3059, 3064, 3064, 3100, 3100, 3100, 3100]}, "(0, 0, ζ)": {"ζ = 0": [0, 0, 0, 41, 41, 54, 54, 64, 73, 73, 73, 88, 93, 99, 99, 102, 107, 107, 119, 124, 124, 132, 142, "…", 3064, 3065, 3100, 3100, 3100, 3100], "ζ = 1/4*": [31, 31, 42, 42, 46, 55, 56, 56, 72, 77, 77, 83, 92, 92, 98, 111, 111, 111, 119, 122, 122, 126, "…", 3064, 3065, 3100, 3100, 3100, 3101], "ζ = 1/2": [37, 37, 44, 45, 45, 54, 54, 61, 67, 82, 83, 83, 96, 96, 102, 108, 110, 110, 117, 117, 121, 128, "…", 3064, 3065, 3100, 3100, 3100, 3101]}}, "density_of_states": {"bin_width_cm-1": 200, "percent_of_modes": [23, 13, 3, 4, 7, 12, 12, 8, 0, 0, 0, 3, 0, 0, 0, 13]}, "mean_frequency_cm-1": 1056, "mean_frequency_by_element_cm-1": {"Ag": 69, "B": 904, "C": 810, "O": 532, "N": 532, "H": 1689, "F": 333}, "debye_temperature_of_the_mean_frequency_K": 2026, "widest_gap_cm-1": 818, "branch_groups": [{"branches": 33, "range_cm-1": [0, 238], "kinetic_energy_percent": {"C": 32, "N": 22, "F": 17, "H": 10}}, {"branches": 2, "range_cm-1": [258, 266], "kinetic_energy_percent": {"C": 43, "N": 30, "H": 16}}, {"branches": 2, "range_cm-1": [351, 353], "kinetic_energy_percent": {"F": 99}}, {"branches": 8, "range_cm-1": [385, 403], "kinetic_energy_percent": {"C": 58, "H": 21, "N": 14}}, {"branches": 3, "range_cm-1": [518, 522], "kinetic_energy_percent": {"F": 92}}, {"branches": 4, "range_cm-1": [604, 610], "kinetic_energy_percent": {"C": 68, "H": 24}}, {"branches": 1, "range_cm-1": [771, 771], "kinetic_energy_percent": {"F": 100}}, {"branches": 2, "range_cm-1": [800, 802], "kinetic_energy_percent": {"H": 50, "C": 38, "O": 11}}, {"branches": 2, "range_cm-1": [856, 859], "kinetic_energy_percent": {"C": 49, "H": 33, "N": 17}}, {"branches": 2, "range_cm-1": [878, 881], "kinetic_energy_percent": {"C": 53, "H": 23, "N": 21}}, {"branches": 2, "range_cm-1": [894, 897], "kinetic_energy_percent": {"C": 50, "H": 37, "O": 12}}, {"branches": 2, "range_cm-1": [1009, 1014], "kinetic_energy_percent": {"C": 50, "H": 37}}, {"branches": 11, "range_cm-1": [1031, 1093], "kinetic_energy_percent": {"C": 37, "H": 30, "B": 20}}, {"branches": 2, "range_cm-1": [1108, 1126], "kinetic_energy_percent": {"C": 46, "O": 40}}, {"branches": 4, "range_cm-1": [1227, 1237], "kinetic_energy_percent": {"H": 82, "C": 15}}, {"branches": 4, "range_cm-1": [1267, 1275], "kinetic_energy_percent": {"H": 76, "C": 20}}, {"branches": 4, "range_cm-1": [1334, 1344], "kinetic_energy_percent": {"H": 73, "C": 26}}, {"branches": 2, "range_cm-1": [1383, 1386], "kinetic_energy_percent": {"H": 83, "C": 17}}, {"branches": 6, "range_cm-1": [1416, 1441], "kinetic_energy_percent": {"H": 85, "C": 14}}, {"branches": 2, "range_cm-1": [1486, 1487], "kinetic_energy_percent": {"H": 93}}, {"branches": 2, "range_cm-1": [1503, 1509], "kinetic_energy_percent": {"H": 93}}, {"branches": 4, "range_cm-1": [2327, 2331], "kinetic_energy_percent": {"C": 61, "N": 39}}, {"branches": 4, "range_cm-1": [3008, 3015], "kinetic_energy_percent": {"H": 95}}, {"branches": 4, "range_cm-1": [3043, 3045], "kinetic_energy_percent": {"H": 94}}, {"branches": 4, "range_cm-1": [3058, 3065], "kinetic_energy_percent": {"H": 90}}, {"branches": 4, "range_cm-1": [3100, 3101], "kinetic_energy_percent": {"H": 91}}], "zero_point_energy_meV_per_atom": 196.4, "vibrational_free_energy_meV_per_atom": {"50 K": 196, "100 K": 194, "200 K": 186, "298 K": 173, "600 K": 114, "1000 K": -3}, "vibrational_entropy_J_per_K_mol_atoms": {"50 K": 2.2, "100 K": 5.3, "200 K": 10.2, "298 K": 14.1, "600 K": 23.4, "1000 K": 32.5}, "isochoric_heat_capacity_J_per_K_mol_atoms": {"50 K": 3.3, "100 K": 5.7, "200 K": 8.5, "298 K": 10.7, "600 K": 16.0, "1000 K": 19.7}, "isochoric_specific_heat_at_298_K_J_per_g_K": 0.968, "mean_on_site_force_constant_N_per_m": {"Ag": 52, "B": 595, "C": 840, "O": 458, "N": 681, "H": 226, "F": 216}, "rms_displacement_along_one_axis_at_298_K_Å": null, "rms_displacement_along_one_axis_at_0_K_Å": null, "rms_displacement_by_axis_at_298_K_Å": null}, "structure": {"cell": {"a": 8.59, "c": 5.483}, "sites": [["Ag", "1a", 0, 0, 0], ["B", "1c", 0.5, 0.5, 0], ["C", "4h", 0.0979, 0.4077, 0.2218], ["C", "4h", 0.156, 0.2407, 0.5767], ["C", "4h", 0.2219, 0.3311, 0.3795], ["O", "2g", 0, 0.5, 0.3713], ["N", "4h", 0.1022, 0.1702, 0.7341], ["H", "4h", 0.0283, 0.3199, 0.1266], ["H", "4h", 0.1576, 0.4794, 0.0858], ["H", "4h", 0.2985, 0.4187, 0.4598], ["H", "4h", 0.2938, 0.2546, 0.2664], ["F", "4h", 0.3936, 0.4198, 0.8524]], "relaxed_in": "r²SCAN+rVV10", "starting_structure": "a measured one from the Crystallography Open Database"}, "ground_state": {"method": "r²SCAN+rVV10", "program": "dft", "energy_above_hull_meV_per_atom": 293, "magnetic_order": "none"}, "notes_on_the_results": {"notes": ["The optical frequencies at Γ are without the shift of the longitudinal modes, which takes none above the highest.", "The zone's boundary is listed only where a wave doubles the cell. The softest mode there has 60% of its kinetic energy on Ag and 20% on C, and moves the atoms mostly perpendicular to c. Ag moves furthest.", "A mode at Γ or on the zone's boundary is too soft, beside the calculation's noise, to be sure of its frequency or that it's real, so the displacements are unsettled and may be far off, and the sums at 50 to 200 K are less sure than the rest.", "The remaining notes are on the crystal's structure and ground state.", "Its volume ends 12% smaller than in the measured structure from which it began. The calculation leaves out thermal and zero-point expansion."]}, "run_times": {"this_property": ["r²SCAN+rVV10 single point (40 atoms, 32 k-points): 28 s on 4 vCPUs (AMD EPYC).", "r²SCAN+rVV10 single point, 275 runs: from 8 s (40 atoms, 32 k-points) to 33 s (80 atoms, 16 k-points) on 16 vCPUs, summing to 81 min.", "r²SCAN DFPT permittivity and Born charges with their ground state (40 atoms, 24 k-points, further k-points of its own for the field's response): 13 s on 16 vCPUs (AMD EPYC).", "phonopy, phonon spectrum and thermal properties from given force constants (40 atoms): 18 s on 4 vCPUs (Intel Xeon).", "phonopy, phonon density of states from given force constants (40 atoms): 5 s on 4 vCPUs (AMD EPYC).", "phonopy, phonon dispersion from given force constants (40 atoms): 3 s on 4 vCPUs (AMD EPYC).", "Together these used 22 vCPU-hours."]}}